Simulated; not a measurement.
{"formula": "MgCuSn", "space_group": "F-43m", "property": "relaxed structure and formation energy", "method": {"name": "r²SCAN", "program": "our DFT code", "known_error": "On alloys and other crystals with few anions or none in our tests, it missed measured formation enthalpies by 0.05 eV per atom and volumes by 1.5% on average. Its competing phases and elements may have used any of our builds. Put on one zero, their energies agreed within 0.13 meV per atom in nine of ten, but about one magnetic run in fifty ended in another state."}, "notes": ["A learned potential took the relaxation's first steps, and DFT finished it. No distortion of lower symmetry was looked for, except any that an order of spins or orbitals brings, so the crystal may be unstable against one.", "The values with spin–orbit coupling rest on a further run, with no atom moved. All the others leave it out.", "The hull is built from a list of measured and predicted phases of these elements, in the same method. Most of those were relaxed by a learned potential and then loosely by DFT, which in a few left the potential's cell as it was.", "In our tests the cohesive energies of 22 transition metals missed by 0.4 eV per atom on average, and a compound carries its elements' errors in proportion.", "The states at the Fermi level are averaged over about 0.1 eV.", "The formation energy is relative to hcp Mg, fcc Cu and grey Sn.", "The relaxed crystal is itself among the listed phases, one from the Materials Project.", "r²SCAN puts grey tin, the reference for Sn, about 0.1 eV per atom too far below white tin, the metal (against the real difference in Mehl et al., arXiv:2010.07168). So a metal's formation energy can be about 0.1 eV too high for each Sn atom, as our fit to measured intermetallics also finds, with a wide scatter. That changes its energy above the hull only where elemental Sn is a competing phase."], "values": {"formation_energy_eV_per_atom": -0.189, "energy_above_hull_meV_per_atom": 0, "cohesive_energy_eV_per_atom": 3.14, "band_gap_eV": 0.0, "states_at_fermi_level_per_eV_per_atom": 0.33, "unenhanced_sommerfeld_coefficient_mJ_per_K2_per_mol_of_atoms": 0.77, "density_g_per_cm3": 5.82, "volume_Å3_per_atom": 19.65, "magnetic_order": "none", "formation_energy_with_spin_orbit_eV_per_atom": -0.189, "band_gap_with_spin_orbit_eV": 0.0, "states_at_fermi_level_with_spin_orbit_per_eV_per_atom": 0.33, "dimensions_of_bonding": 3, "is_polar": false, "nearest_neighbours_Å": {"Cu–Sn": 2.68, "Mg–Cu": 2.68}, "neighbours": {"Mg": "4 Cu at 2.68 Å and 6 Sn at 3.09 Å", "Cu": "4 Sn at 2.68 Å and 4 Mg at 2.68 Å", "Sn": "4 Cu at 2.68 Å and 6 Mg at 3.09 Å"}, "lowest_mixture_of_other_formulas": [{"formula": "MgCu4Sn", "space_group": "F-43m", "share_of_atoms": 0.5, "formation_energy_eV_per_atom": -0.118, "structure_is_from": "the Materials Project"}, {"formula": "Mg2Sn", "space_group": "Fm-3m", "share_of_atoms": 0.375, "formation_energy_eV_per_atom": -0.26, "structure_is_from": "the Materials Project"}, {"formula": "Sn", "share_of_atoms": 0.125}], "energy_above_that_mixture_meV_per_atom": -33}, "measured": ["Measured: volume 20.09 Å³/atom (diffraction)."], "structure": {"cell": {"a": 6.178}, "sites": [["Mg", "4a", 0, 0, 0], ["Cu", "4c", 0.25, 0.25, 0.25], ["Sn", "4b", 0.5, 0.5, 0.5]], "relaxed_in": "r²SCAN", "before_relaxation": {"source": "a calculated one from the Materials Project", "space_group": "F-43m", "cell": {"a": 6.182}, "sites": [["Mg", "4a", 0, 0, 0], ["Cu", "4c", 0.25, 0.25, 0.25], ["Sn", "4b", 0.5, 0.5, 0.5]]}}, "repeats": [{"of": "relaxation and ground state", "report": ["VASP relaxed MgCuSn again in r²SCAN, from our DFT code's structure but with its own starting spins, with VASP's own PAW files and energies of the elements. Our DFT code's values are in brackets.", "It has space group F-43m, with a = 6.173 Å (6.178 Å).", "Formation energy: −0.190 eV per atom (−0.189).", "Volume: 19.61 Å³ per atom (19.65).", "Gap: 0.00 eV (0.00)."], "run_times": {"this_calculation": ["The learned potential PET-OMat, finite-difference Hessian to precondition DFT's relaxation, 2 runs (3 atoms): 15 to 18 s each on 4 vCPUs (AMD EPYC)."]}}], "notes_on_the_results": {"notes": ["Learned potentials relaxed some other structures of this formula and put them higher, and DFT didn't calculate them, so one may still be lower. Of those with another symmetry than this one, the nearest is in space group Imm2, and is estimated to lie about 110 meV per atom higher.", "No lower state came from starting with parallel spins."]}, "run_times": {"relaxation_and_ground_state": ["Our DFT code, r²SCAN single point, 4 runs (3 atoms): from 5 s (6×6×6 k-mesh, spin-polarised) to 6 s (8×8×8 k-mesh, spin-polarised, light settings) on 4 vCPUs (AMD EPYC), summing to 22 s.", "Our DFT code, r²SCAN relaxation, 2 runs (3 atoms, 4 steps): 9 s (9×9×9 k-mesh) and 16 s (15×15×15 k-mesh) on 4 vCPUs (AMD EPYC).", "Our DFT code, r²SCAN single point with band energies (3 atoms, 9×9×9 k-mesh, bands at 132 k-points): 8 s on 4 vCPUs (AMD EPYC).", "Our DFT code, r²SCAN single point with density of states (3 atoms, 13×13×13 k-mesh): 8 s on 4 vCPUs (AMD EPYC).", "Our DFT code, r²SCAN+SOC single point with density of states (3 atoms, 13×13×13 k-mesh): 22 s on 4 vCPUs (AMD EPYC).", "Together these used 5.7 vCPU-minutes."]}}